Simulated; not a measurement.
{"formula": "La2PtCuAu", "space_group": "P2_1/m", "property": "orbital make-up of the electronic states", "method": {"name": "r²SCAN, with Löwdin's projections of the states", "program": "our DFT code", "known_error": "In our tests on 61 crystals, our DFT code and VASP agreed within 0.05 eV on a centre and 1 point on a share nine times in ten, but another choice of orbitals often changes a share by 10 to 60% of itself, and typically moves a centre by 0.1 eV, or by 0.3 for an early metal's d and 0.7 for a metal's p."}, "notes": ["Our DFT code projects the states on free atoms' orbitals, made orthogonal by Löwdin's method, and our own script averages over energy, so counts and shares are approximate.", "A shell's centre is the mean energy of the middle 80% of its filled states, over all its element's atoms, and its marks are the means around their 10% and 90% points. Its count includes its share of the bonds, so a formally empty shell has one too.", "Energies are from the Fermi level, and states are counted down to −12 eV, or −17 for La 5d. A shell may have gaps between its marks, so its centre is a mean and needn't be a level. Weight in a distant band can pull a mark far out, and the centre too.", "Densities of states are of both spins, and are converged to about 5%, except beside narrow peaks and in dips. Those at the Fermi level are averaged over about 0.1 eV, so beside a steep edge they take in its tail.", "The rest of the states lies in shells that aren't named, such as most elements' outer s, or in no orbital, as between the atoms. Most metals' empty p shells aren't projected on, so their neighbours' counts and shares take in part of that weight.", "The d shell of La is wide enough to take in part of the neighbours' states, so its weight in the filled states and at the Fermi level can be too high.", "The f shell of La is empty in the free atom, so its count is mixed in from other states, and its weight in the filled states and at the Fermi level depends much on the projection.", "These states are calculated without spin–orbit coupling, which would split Au 5d and Pt 5d."], "structure": {"cell": {"a": 7.515, "b": 4.483, "c": 7.42, "beta": 108.15}, "sites": [["La", "2e", 0.0575, 0.25, 0.2057], ["La", "2e", 0.6398, 0.25, 0.3505], ["Pt", "2e", 0.091, 0.25, 0.6214], ["Cu", "2e", 0.3411, 0.25, 0.952], ["Au", "2e", 0.6576, 0.25, 0.8357]], "relaxed_in": "r²SCAN", "starting_structure": "a calculated one from the Alexandria database"}, "values": {"filled_shells": {"La 5d": {"electrons_per_atom": 2.2, "centre_eV": -2.56, "lower_mark_eV": -5.3, "upper_mark_eV": -0.3}, "La 4f": {"electrons_per_atom": 0.2, "centre_eV": -2.43, "lower_mark_eV": -4.9, "upper_mark_eV": -0.3}, "Pt 5d": {"electrons_per_atom": 8.9, "centre_eV": -3.59, "lower_mark_eV": -4.8, "upper_mark_eV": -2.1}, "Cu 3d": {"electrons_per_atom": 9.7, "centre_eV": -2.67, "lower_mark_eV": -4.0, "upper_mark_eV": -2.1}, "Au 5d": {"electrons_per_atom": 9.6, "centre_eV": -5.0, "lower_mark_eV": -5.4, "upper_mark_eV": -3.9}}, "states_at_the_fermi_level_per_eV_per_atom": 0.64, "mean_states_per_eV_per_atom_in_ranges_from_the_fermi_level": {"−1.5 to 0 eV": 0.48, "−0.3 to 0 eV": 0.55, "0 to 0.3 eV": 0.81, "0 to 1.5 eV": 0.88}, "shares_at_the_fermi_level_percent": {"La 5d": 61, "La 4f": 6, "Pt 5d": 4, "Cu 3d": 3, "Au 5d": 2, "the rest": 25}, "states_at_the_fermi_level_per_eV_per_atom_of_its_element": {"La 5d": 0.96, "La 4f": 0.095, "Pt 5d": 0.12, "Cu 3d": 0.088, "Au 5d": 0.059}}, "ground_state": {"method": "r²SCAN", "program": "our DFT code", "energy_above_hull_meV_per_atom": 87, "magnetic_order": "none"}, "notes_on_the_results": {"notes": ["Within 1.5 eV of the Fermi level the density of states, per eV and atom and averaged over about 0.1 eV, is highest (1.10) at +1.05 eV. Within 1.5 eV of the Fermi level it is lowest (0.31) at −0.95 eV."]}, "run_times": {"this_property": ["Our DFT code, r²SCAN single point with density of states (10 atoms, 200 k-points, 1,350-point k-mesh for the density of states): 75 s on 16 vCPUs (Intel Xeon)."]}}